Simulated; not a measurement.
{"formula": "C28H40B2N8Ni", "space_group": "P-1", "property": "relaxed structure and formation energy", "method": {"name": "r²SCAN+rVV10", "program": "dft", "known_error": "On molecular and organic crystals with hydrogen in our tests, none with a Hubbard U, it put 14 formation energies 0.1 eV per atom below their measured enthalpies, and made volumes 5% too small, on average. Its competing phases and elements may have used any of our builds. Put on one zero, their energies agreed within 0.13 meV per atom in nine of ten, but about one magnetic run in fifty ended in another state."}, "notes": ["The hull is built from a list of measured and predicted phases of these elements, in the same method. Most of those were relaxed by a learned potential and then loosely by DFT, which in a few left the potential's cell as it was.", "In our tests the cohesive energies of 22 transition metals missed by 0.4 eV per atom on average, and a compound carries its elements' errors in proportion.", "The formation energy leaves out zero-point energy, which matters with so much hydrogen.", "The cohesive energy is relative to free atoms, and not to free molecules.", "An organic compound can lie far above the hull and still keep, since its bonds change only over high barriers.", "The groups are judged by their atoms' distances, and leave out bonds to metals.", "A label such as N1 counts that element's sites, in the structure's order.", "Our list of phases has no other structure of this formula, so none was compared.", "In a crystal of molecules, the gap in r²SCAN+rVV10 was typically 35 to 45% narrower than by G₀W₀ in our tests."], "values": {"formation_energy_eV_per_atom": -0.092, "energy_above_hull_meV_per_atom": 179, "cohesive_energy_eV_per_atom": 4.71, "band_gap_eV": 2.3, "gap_is_direct": true, "least_direct_gap_eV": 2.3, "density_g_per_cm3": 1.46, "volume_Å3_per_atom": 8.17, "magnetic_order": "none", "covalent_groups_of_non_metals_per_formula_unit": {"C14H20BN4": 2}, "dimensions_of_bonding": 0, "is_polar": false, "nearest_neighbours_Å": {"H–C": 1.08, "N–C": 1.34, "N–B": 1.57, "N–Ni": 1.87}, "neighbours": {"N1 and N2": "1 C at 1.34 Å, 1 N at 1.35 Å (C–N–N 108°) and 1 Ni at 1.87 Å", "N3 and N4": "1 C at 1.34 Å, 1 N at 1.35 Å (C–N–N 109°) and 1 B at 1.57 to 1.58 Å", "H1, H2, H3, H4, H5, H6, H7, H8, H9, H10, H11, H12, H13, H14, H15, H16, H17, H18, H19 and H20": "1 C at 1.08 to 1.11 Å", "Ni": "4 N at 1.87 Å [NiN₄ square]", "B": "2 N at 1.57 and 1.58 Å and 2 C at 1.61 and 1.62 Å", "C1, C2, C4, C5, C6 and C7": "2 H at 1.09 to 1.10 Å (105 to 106° apart) and 2 C at 1.53 to 1.55 Å (C–C–C 114 to 116°)", "C3 and C10": "1 H at 1.10 to 1.11 Å, 2 C at 1.53 to 1.55 Å and 1 B at 1.61 to 1.62 Å", "C8, C9, C11 and C13": "1 H at 1.08 Å, 1 N at 1.34 Å and 1 C at 1.39 Å (N–C–C 109 to 110°)", "C12 and C14": "1 H at 1.08 Å and 2 C at 1.39 Å (C–C–C 105°)"}, "lowest_mixture_of_other_formulas": [{"formula": "CH4", "space_group": "I-43m", "share_of_atoms": 0.348, "formation_energy_eV_per_atom": -0.258, "structure_is_from": "the Materials Project"}, {"formula": "NH3", "space_group": "P2_13", "share_of_atoms": 0.304, "formation_energy_eV_per_atom": -0.365, "structure_is_from": "the Materials Project"}, {"formula": "C", "share_of_atoms": 0.285}, {"formula": "BN", "space_group": "P6_3/mmc", "share_of_atoms": 0.051, "formation_energy_eV_per_atom": -1.409, "structure_is_from": "the Materials Project"}, {"formula": "Ni", "share_of_atoms": 0.013}], "energy_above_that_mixture_meV_per_atom": 179}, "structure": {"cell": {"a": 7.434, "b": 9.182, "c": 10.502, "alpha": 90.08, "beta": 80.67, "gamma": 66.17}, "sites": [["N", "2i", 0.1558, 0.8791, 0.8478], ["N", "2i", 0.1655, 0.1091, 0.998], ["N", "2i", 0.2347, 0.9436, 0.7505], ["N", "2i", 0.2468, 0.1518, 0.8873], ["H", "2i", 0.0276, 0.4063, 0.2684], ["H", "2i", 0.0764, 0.8502, 0.5445], ["H", "2i", 0.0692, 0.5758, 0.1052], ["H", "2i", 0.0894, 0.5022, 0.3859], ["H", "2i", 0.1071, 0.6622, 0.4903], ["H", "2i", 0.1288, 0.9335, 0.3338], ["H", "2i", 0.1458, 0.8035, 0.1342], ["H", "2i", 0.1975, 0.6449, 0.89], ["H", "2i", 0.2032, 0.1127, 0.1919], ["H", "2i", 0.2366, 0.2031, 0.4289], ["H", "2i", 0.251, 0.0236, 0.4917], ["H", "2i", 0.2647, 0.4124, 0.561], ["H", "2i", 0.2768, 0.5205, 0.182], ["H", "2i", 0.2931, 0.3905, 0.7224], ["H", "2i", 0.3084, 0.7371, 0.3283], ["H", "2i", 0.4293, 0.1287, 0.6118], ["H", "2i", 0.4506, 0.8508, 0.5809], ["H", "2i", 0.4634, 0.2455, 0.8396], ["H", "2i", 0.469, 0.5629, 0.6615], ["H", "2i", 0.4701, 0.2405, 0.0995], ["Ni", "1a", 0, 0, 0], ["B", "2i", 0.1717, 0.1299, 0.7599], ["C", "2i", 0.0117, 0.524, 0.3035], ["C", "2i", 0.0424, 0.7874, 0.4695], ["C", "2i", 0.0685, 0.7701, 0.2206], ["C", "2i", 0.1151, 0.5923, 0.1966], ["C", "2i", 0.1467, 0.809, 0.3369], ["C", "2i", 0.1854, 0.1527, 0.5148], ["C", "2i", 0.2114, 0.3705, 0.6514], ["C", "2i", 0.2399, 0.7198, 0.8235], ["C", "2i", 0.2458, 0.1397, 0.0947], ["C", "2i", 0.2649, 0.1903, 0.6323], ["C", "2i", 0.3702, 0.8251, 0.6663], ["C", "2i", 0.3778, 0.68, 0.7085], ["C", "2i", 0.3783, 0.2079, 0.915], ["C", "2i", 0.3814, 0.2036, 0.0465]], "relaxed_in": "r²SCAN+rVV10", "before_relaxation": {"source": "a measured one from the Crystallography Open Database", "space_group": "P-1", "cell": {"a": 7.526, "b": 9.323, "c": 10.66, "alpha": 89.77, "beta": 80.62, "gamma": 66.63}, "sites": [["N", "2i", 0.1541, 0.8832, 0.8479], ["N", "2i", 0.1635, 0.1107, 0.9975], ["N", "2i", 0.2321, 0.9485, 0.7521], ["N", "2i", 0.2436, 0.1534, 0.8876], ["H", "2i", 0.0296, 0.4224, 0.2653], ["H", "2i", 0.0721, 0.8408, 0.5327], ["H", "2i", 0.0785, 0.5825, 0.1126], ["H", "2i", 0.0831, 0.5098, 0.3727], ["H", "2i", 0.0992, 0.6721, 0.4796], ["H", "2i", 0.127, 0.9217, 0.3348], ["H", "2i", 0.129, 0.8092, 0.1422], ["H", "2i", 0.2096, 0.6529, 0.8751], ["H", "2i", 0.216, 0.1205, 0.1786], ["H", "2i", 0.2278, 0.2075, 0.4457], ["H", "2i", 0.2422, 0.0441, 0.4997], ["H", "2i", 0.2486, 0.4099, 0.5747], ["H", "2i", 0.2605, 0.5383, 0.1856], ["H", "2i", 0.2792, 0.3888, 0.7194], ["H", "2i", 0.2863, 0.7453, 0.3256], ["H", "2i", 0.406, 0.1388, 0.6215], ["H", "2i", 0.4429, 0.8475, 0.5942], ["H", "2i", 0.4531, 0.244, 0.8538], ["H", "2i", 0.4549, 0.589, 0.6707], ["H", "2i", 0.4581, 0.2346, 0.0891], ["Ni", "1a", 0, 0, 0], ["B", "2i", 0.1687, 0.1321, 0.7618], ["C", "2i", 0.015, 0.5262, 0.2985], ["C", "2i", 0.0423, 0.7852, 0.4655], ["C", "2i", 0.0682, 0.7728, 0.2195], ["C", "2i", 0.1165, 0.5973, 0.1947], ["C", "2i", 0.1437, 0.8109, 0.3353], ["C", "2i", 0.182, 0.1588, 0.5197], ["C", "2i", 0.2049, 0.3725, 0.6562], ["C", "2i", 0.2385, 0.7268, 0.8234], ["C", "2i", 0.2456, 0.1398, 0.0918], ["C", "2i", 0.2595, 0.1949, 0.6365], ["C", "2i", 0.3661, 0.8331, 0.6692], ["C", "2i", 0.3742, 0.69, 0.7106], ["C", "2i", 0.3755, 0.2077, 0.9142], ["C", "2i", 0.3802, 0.2025, 0.0436]]}}, "measured": ["Measured at 113 K: a = 7.526 Å, b = 9.323 Å, c = 10.660 Å, α = 89.77°, β = 80.62° and γ = 66.63° (Zhao et al., Dalton transactions, 2019; COD 7700714). The relaxed volume is 4.5% smaller. In the measured cell, the relaxed fractional coordinates put every atom but H within 0.09 Å of its measured place, and every H within 0.24 Å. A measured place of H is often rough, above all where it was found with X-rays, which hardly see H and put it too near the atom that it is bonded to."], "notes_on_the_results": {"notes": ["DFT reaches this structure both by itself and after a learned potential has taken the relaxation's first steps. No distortion of lower symmetry was looked for, except any that an order of spins or orbitals brings, so the crystal may be unstable against one.", "The strongest bonds, judged by their lengths, form separate NiB₂C₂₈N₈H₄₀ groups, and the shortest contact between those is H–H at 2.12 Å. Between atoms other than H it is C–C at 3.27 Å.", "The formation energy is relative to N₂ molecules, H₂ molecules, ferromagnetic fcc Ni, α-rhombohedral B and graphite.", "No moments survive from a start with parallel spins.", "The band gap is direct, at the zone-boundary point k = (0, 0, 0.5). The valence bands are as high at the zone-boundary point k = (0, 0.5, −0.5), to within 0.01 eV. The conduction bands are as low at Γ, to within 0.01 eV. Here k is in the reciprocal axes of the conventional cell."]}, "run_times": {"relaxation_and_ground_state": ["The learned potential PET-OMat, first guess at the structure, which DFT may not use (79 atoms): 58 s on 4 vCPUs (AMD EPYC).", "r²SCAN+rVV10 single point, 2 runs (79 atoms, 18 k-points, spin-polarised): 12 to 36 s each on 16 vCPUs.", "r²SCAN+rVV10 relaxation, 5 runs (79 atoms): from 14 s (12 k-points, 7 steps) to 24 s (18 k-points, 12 steps) on 16 vCPUs, summing to 1.7 min.", "r²SCAN+rVV10 single point with band energies, 2 runs (79 atoms, 18 k-points): 37 s (bands at 51 k-points) and 51 s (bands at 95 k-points) on 16 vCPUs (Intel Xeon).", "Together these used 67 vCPU-minutes."]}}